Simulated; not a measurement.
{"formula": "LiNbTe3O12", "space_group": "P2", "property": "effective masses", "method": {"name": "r²SCAN without spin–orbit coupling or phonons, as the bare bands' conductivity masses, averaged over each edge's carriers at 300 K", "program": "The DFT code and BoltzTraP2 26.3.1", "known_error": "We have no test on bands as narrow as its holes', whose masses depend strongly on the functional, and whose real carriers often hop as small polarons, while in our tests the electrons' masses of 12 semiconductors were 8% off HSE06's."}, "notes": ["A carrier's mass is the harmonic mean over directions.", "The distance to the next band is the least at one k-point, among the states within 0.1 eV of the edge.", "The remaining notes are on the crystal's structure and ground state.", "The gap in r²SCAN is typically 20 to 30% too narrow, by our tests."], "structure": {"cell": {"a": 4.897, "b": 8.423, "c": 5.219, "beta": 91.99}, "sites": [["Li", "1a", 0, 0.0044, 0], ["Nb", "1d", 0.5, 0.0982, 0.5], ["Te", "1a", 0, 0.5943, 0], ["Te", "1b", 0, 0.7758, 0.5], ["Te", "1c", 0.5, 0.2855, 0], ["O", "2e", 0.2021, 0.767, 0.8271], ["O", "2e", 0.2097, 0.6142, 0.3206], ["O", "2e", 0.2339, 0.9378, 0.3818], ["O", "2e", 0.2506, 0.4468, 0.8642], ["O", "2e", 0.2836, 0.1239, 0.8209], ["O", "2e", 0.2999, 0.2648, 0.3004]], "relaxed_in": "r²SCAN", "starting_structure": "a calculated one from the Materials Project"}, "values": {"electron_mass_mₑ": 0.61, "electron_masses_by_direction_mₑ": {"along b": 0.53, "at 5° from the normal to the ab plane": 0.56, "at 5° from a": 0.81}, "electron_density_of_states_mass_mₑ": 0.6, "effective_density_of_conduction_states_at_300_K_per_cm3": 1.2e+19, "conduction_bottom_at": "Γ", "distance_to_the_next_conduction_band_eV": 1.04, "hole_mass_mₑ": 3.2, "hole_masses_by_direction_mₑ": {"along b": 2.2, "at 4° from [10−1]": 3.1, "at 8° from [101]": 5.7}, "hole_density_of_states_mass_mₑ": 3.0, "effective_density_of_valence_states_at_300_K_per_cm3": 1.3e+20, "valence_top_at": "Γ", "distance_to_the_next_valence_band_eV": 0.17}, "ground_state": {"method": "r²SCAN", "program": "dft", "energy_above_hull_meV_per_atom": 33, "magnetic_order": "none"}, "notes_on_the_results": {"notes": ["The remaining notes are on the crystal's structure and ground state.", "Another structure of this formula, one from the Materials Project in space group P1, lies 27 meV per atom below the crystal."]}, "run_times": {"this_property": ["r²SCAN single point with band energies, 5 runs (17 atoms, 48 k-points): from 11 s (bands at 80 k-points) to 38 s (bands at 274 k-points) on 16 vCPUs, summing to 1.9 min.", "BoltzTraP2, band interpolation and Boltzmann transport (17 atoms, 5 bands, 478 irreducible k-points): 6 s on 4 vCPUs (AMD EPYC).", "Together these used 30 vCPU-minutes."]}}